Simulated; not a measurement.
{"formula": "ZrC", "space_group": "Fm-3m", "property": "the band gap in LAK, TASK, mTASK or HLE17, semilocal stand-ins for a hybrid", "method": {"name": "a meta-GGA made for gaps, starting from the crystal as relaxed in r²SCAN", "program": "VASP 6.6.1", "settings": {"functional": "mTASK"}, "run_in": "mTASK", "in_general": "Each meta-GGA is self-consistent on the ground state's structure and magnetic order, without spin–orbit coupling. In our tests against measured gaps, mean errors for s–p semiconductors and wide-gap insulators were: TASK +0.1 and −0.5 eV, mTASK +0.4 and +0.5, LAK −0.2 and −2.4, HLE17 −0.3 and −1.7, and r²SCAN −0.6 and −2.5. All were low for oxides with empty d shells, and TASK averaged −0.7 in oxides and fluorides. VASP gives the levels, and our own scripts find the band edges. Any check in GPAW calls Libxc through a wrapper of our own for LAK and HLE17, and makes some of its PAW files afresh."}, "values": {"band_gap_in_mTASK_in_eV": 0, "excess_of_the_least_direct_gap_over_the_band_gap_in_mTASK_in_eV": null}, "structure": {"cell": {"a": 4.711}, "sites": [["Zr", "4a", 0, 0, 0], ["C", "4b", 0.5, 0.5, 0.5]], "relaxed_in": "r²SCAN", "starting_structure": "a measured one from the Crystallography Open Database"}, "notes_on_the_results": {"notes": ["Band gap in mTASK, by VASP, on the structure that r²SCAN gave: none, so it is a metal.", "Band gap in r²SCAN itself, by our DFT code in the ground state: none, so it is a metal."]}, "run_times": {"this_calculation": ["VASP, mTASK ground state and band-edge search (2 atoms, 10×10×10 k-mesh): 15 s on 16 vCPUs (AMD EPYC)."]}}